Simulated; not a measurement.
{"formula": "WIr3", "space_group": "P6_3/mmc", "property": "Bader charges", "method": {"name": "r²SCAN, with Bader's analysis of the density", "program": "our DFT code", "known_error": "In our tests on over 100 crystals, our DFT code's and VASP's mean charges of an element differed by 0.01 e in the median, and by about 0.3 e at most, in perchlorates, where our DFT code's match a calculation with all the electrons."}, "notes": ["A Bader charge is not an oxidation state: in a salt it's usually smaller, and in an alloy it also counts how the atoms share the space.", "Our own script averages the atoms' charges, and gives any maximum of the density on a bond between two like atoms of a non-metal or metalloid to those atoms.", "Electrons between the atoms, as in an electride, count as an atom's unless the density has a maximum there.", "The values leave out spin–orbit coupling."], "values": {"mean_charges_e": {"W": 1.34, "Ir": -0.45}, "mean_basin_volumes_Å3": {"W": 12.0, "Ir": 15.3}}, "structure": {"cell": {"a": 5.507, "c": 4.399}, "sites": [["W", "2c", "1/3", "2/3", 0.25], ["Ir", "6h", 0.8336, 0.6672, 0.25]], "relaxed_in": "r²SCAN", "starting_structure": "a measured one from the Crystallography Open Database"}, "ground_state": {"method": "r²SCAN", "program": "our DFT code", "energy_above_hull_meV_per_atom": 0, "magnetic_order": "none"}, "run_times": {"this_property": ["Our DFT code, r²SCAN single point with Bader charges (8 atoms, 891 k-points): 12 s on 4 vCPUs (AMD EPYC)."]}}